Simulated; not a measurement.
{"formula": "BiP3O9", "space_group": "P2_1/c", "property": "dielectric response", "method": {"name": "r²SCAN perturbation theory, at 0 K", "program": "dft", "known_error": "In our tests of r²SCAN on salts of Pb or Bi, without spin–orbit coupling, the static permittivity was typically 17% from the measured one and up to 68% (12 crystals), and no electronic permittivity under 10 was compared with a measurement."}, "notes": ["The indices and the reflectance, at normal incidence, hold well below the gap and above the vibrations, and the polarisability is by Clausius and Mossotti's relation. A single permittivity is a mean over directions, and the single index and the reflectance follow from the mean electronic permittivity. The principal indices are listed lowest first, and the birefringence is their spread.", "Tensors have x along a and y in the plane of a and b, and a Born tensor is that of the atom at its site's listed position, with a row for each direction of the field. An element's sites are numbered in the structure's order.", "The listed frequencies are harmonic, at Γ and transverse, with each degenerate set given once. Stability away from Γ wasn't calculated.", "The remaining notes are on the crystal's structure and ground state.", "With spin–orbit coupling a gap in r²SCAN is usually too narrow, so it needn't be nearer the real one than the gap without."], "caution": "The crystal's structure or ground state is in some doubt; see the notes after the results.", "values": {"static_permittivity": 10.6, "electronic_permittivity": 3.01, "ionic_permittivity": 7.57, "refractive_index": 1.73, "principal_refractive_indices": [1.714, 1.742, 1.748], "birefringence": 0.034, "reflectance_below_the_gap": 0.072, "electronic_polarisability_Å3_per_formula_unit": 16.4, "static_permittivity_tensor": [[11.2, 0, 0.42], [0, 10.9, 0], [0.42, 0, 9.59]], "electronic_permittivity_tensor": [[2.94, 0, -0.01], [0, 3.04, 0], [-0.01, 0, 3.05]], "born_charges_e": [{"site": "Bi", "mean": 4.94, "tensor": [[4.76, 0.3, 0.13], [0.11, 4.88, -0.47], [-0.07, -0.01, 5.19]]}, {"site": "P1", "mean": 3.92, "tensor": [[3.92, 0.43, -0.69], [0.02, 3.93, -0.32], [-0.08, -0.04, 3.92]]}, {"site": "P2", "mean": 3.87, "tensor": [[3.46, -0.31, -0.12], [0.53, 4.0, 0.12], [0.4, -0.11, 4.15]]}, {"site": "P3", "mean": 3.75, "tensor": [[3.44, -0.26, 0.23], [0.47, 4.13, 0.83], [-0.32, -0.12, 3.68]]}, {"site": "O1", "mean": -2.05, "tensor": [[-3.21, -0.23, 0.67], [-0.12, -1.27, 0.55], [0.37, 0.58, -1.67]]}, {"site": "O2", "mean": -1.84, "tensor": [[-1.15, 0.33, 0.11], [0.4, -3.32, -0.47], [0.05, -0.42, -1.04]]}, {"site": "O3", "mean": -1.77, "tensor": [[-1.15, 0, 0.51], [-0.04, -1.19, -0.46], [0.44, -0.37, -2.98]]}, {"site": "O4", "mean": -1.77, "tensor": [[-1.0, 0.22, -0.22], [0.33, -2.93, 0.96], [-0.16, 0.64, -1.38]]}, {"site": "O5", "mean": -1.88, "tensor": [[-1.03, 0.1, -0.21], [0.05, -1.16, 0.28], [-0.28, 0.31, -3.45]]}, {"site": "O6", "mean": -1.81, "tensor": [[-0.92, 0.28, 0.36], [0.13, -1.62, -0.96], [0.23, -1.02, -2.9]]}, {"site": "O7", "mean": -1.76, "tensor": [[-0.9, -0.23, -0.11], [-0.03, -3.15, -0.51], [-0.01, -0.61, -1.24]]}, {"site": "O8", "mean": -1.85, "tensor": [[-3.21, 0.09, -0.48], [0.23, -1.08, 0.17], [-0.52, 0.14, -1.26]]}, {"site": "O9", "mean": -1.75, "tensor": [[-3.0, 0.04, -0.19], [0.13, -1.22, 0.08], [-0.06, 0.13, -1.02]]}], "infrared_active_frequencies_cm-1": [55, 61, 76, 91, 91, 99, 108, 111, 117, 118, 126, 133, 134, 137, 152, 164, 168, 185, 194, 200, 220, 233, 244, 255, 265, 267, 276, 310, 315, 321, 345, 364, 371, 385, 385, 416, 432, 433, 452, 453, 455, 475, 482, 497, 513, 518, 536, 541, 546, 565, 573, 680, 686, 724, 754, 771, 794, 918, 959, 992, 1038, 1045, 1075, 1082, 1096, 1105, 1130, 1146, 1161, 1174, 1180, 1221, 1224, 1235, 1271], "permittivity_that_each_adds": [0.0, 0.01, 0.01, 0.34, 0.0, 0.86, 1.45, 0.45, 0.08, 0.01, 0.62, 0.56, 0.03, 0.11, 0.13, 0.09, 0.47, 0.0, 0.14, 0.63, 0.01, 0.01, 0.0, 0.01, 0.03, 0.01, 0.01, 0.0, 0.01, 0.01, 0.07, 0.0, 0.01, 0.01, 0.01, 0.0, 0.0, 0.11, 0.1, 0.07, 0.03, 0.06, 0.03, 0.12, 0.0, 0.02, 0.0, 0.03, 0.01, 0.02, 0.02, 0.01, 0.05, 0.0, 0.01, 0.0, 0.0, 0.04, 0.11, 0.05, 0.0, 0.1, 0.0, 0.0, 0.06, 0.0, 0.02, 0.01, 0.0, 0.12, 0.0, 0.05, 0.1, 0.04, 0.01], "other_optical_frequencies_cm-1": [35, 42, 59, 62, 73, 79, 79, 86, 97, 100, 103, 116, 127, 128, 130, 138, 150, 164, 182, 184, 185, 192, 201, 231, 239, 246, 248, 255, 266, 281, 305, 319, 324, 348, 360, 371, 376, 380, 419, 432, 435, 445, 454, 463, 479, 481, 504, 508, 518, 532, 541, 554, 564, 575, 682, 686, 722, 756, 773, 794, 918, 971, 992, 1031, 1049, 1076, 1084, 1107, 1113, 1128, 1141, 1167, 1174, 1174, 1224, 1231, 1236, 1317], "highest_polar_longitudinal_frequency_cm-1": 1322}, "structure": {"cell": {"a": 7.19, "b": 6.946, "c": 13.769, "beta": 93.43}, "sites": [["Bi", "4e", 0.242, 0.1366, 0.0677], ["P", "4e", 0.234, 0.6859, 0.3637], ["P", "4e", 0.2939, 0.1023, 0.3235], ["P", "4e", 0.2943, 0.6079, 0.1588], ["O", "4e", 0.0869, 0.6113, 0.4273], ["O", "4e", 0.189, 0.5946, 0.8428], ["O", "4e", 0.1978, 0.5866, 0.2602], ["O", "4e", 0.207, 0.0343, 0.5886], ["O", "4e", 0.2162, 0.1786, 0.228], ["O", "4e", 0.2838, 0.2312, 0.4083], ["O", "4e", 0.2981, 0.6863, 0.6307], ["O", "4e", 0.4299, 0.6596, 0.4032], ["O", "4e", 0.4991, 0.5302, 0.1898]], "relaxed_in": "r²SCAN", "starting_structure": "a measured one from the Crystallography Open Database"}, "ground_state": {"method": "r²SCAN", "program": "dft", "energy_above_hull_meV_per_atom": 0, "magnetic_order": "none"}, "notes_on_the_results": {"notes": ["Of the 7.57 that the ions add to the mean permittivity, 1.45 comes from the vibration at 108 cm⁻¹ (kinetic energy 41% O, 41% Bi and 18% P), 0.86 from that at 99 cm⁻¹ (40% Bi, 40% O and 20% P) and 0.63 from that at 200 cm⁻¹ (82% O and 12% Bi). The lowest vibration that adds 0.1 or more is at 91 cm⁻¹ (65% O and 26% P), and adds 0.34. The polar vibrations' mean frequency, weighted by what each adds and taken over inverse squares, is 133 cm⁻¹.", "The lowest optical vibration's kinetic energy is 38% Bi, 38% O and 24% P, and the highest one's 58% O and 42% P.", "The structure's symmetry forbids piezoelectricity.", "The remaining notes are on the crystal's structure and ground state.", "The ground state's band edges weren't searched for again with spin–orbit coupling, so its gap with that may be too wide.", "Without spin–orbit coupling, a wide gap in r²SCAN of an oxide of Bi is typically within about 10% of the measured edge of absorption."]}, "run_times": {"this_property": ["r²SCAN DFPT Γ-point phonons, permittivity and Born charges with their ground state (52 atoms, 18 k-points, further k-points of its own for the field's response): 3.5 min on 16 vCPUs (AMD EPYC)."]}}